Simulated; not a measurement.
{"material": "amorphous Ga₀.₆Ba₀.₄O₁.₃ on 4H-SiC", "family": "amorphous insulators on GaN and silicon carbide", "design": {"channel": "4H-SiC", "host": "Ga", "guest": "Ba", "share": 0.4, "nitrogen": 0}, "what": "band alignment of amorphous Ga₀.₆Ba₀.₄O₁.₃ on 4H-SiC(0001)", "method": "The line-up is the mean of 10 stacks in r²SCAN, and the insulator's edges are the median of 6 vibrating cells in dielectric-dependent PBE0. All were quenched with the learned potential PET-MAD. The channel's edges are HSE06's, with spin–orbit coupling. The code is our DFT code, but for the channel's lattice and spin–orbit shift and the permittivity, which are VASP's. The interfaces are abrupt, with no interlayer. A stack has a gap if r²SCAN gives it over 0.3 eV at its one k-point. The others are averaged in, and the barriers are unsound if they are the majority. The optical permittivity is from r²SCAN in VASP.", "check_against_measurements": {"summary": "Barriers for holes were compared with 18 photoemission values from three groups, mostly of simple oxides on GaN. A change of insulator within one group's values was 0.63 eV off, against 1.03 eV for predicting no change, but among the metal oxides alone it was hardly better than predicting no change. Barriers for electrons failed the same check (1.6 eV off, no better than no change), and oxynitrides, the interface's own dipole and the other properties are unchecked.", "properties": {"barrier for holes": {"bar": "missed, with an error in a change of 0.63 eV, where 0.5 was allowed and predicting no change gives 1.03", "least_change_taken_as_resolved": "0.65 eV"}}, "failed": {"barrier for electrons": "an error in a change of 1.63 eV, against a bar of 0.50 and 1.60 for predicting no change"}}, "known_limit": "Against 12 measured cases on GaN and SiC, ten of this method's conduction edges were within about 0.8 eV, as often high as low. MgO's was about 3 eV too low, and that of an oxide of Al and Ti 1.5 eV too high. So a change in the barrier for electrons between insulators was no better than predicting none.", "caveats": ["By our own rule, a cell is partly crystallised if its cations' strongest Bragg peak is over half a perfect crystal's. Glassy ones have 0.15 to 0.4 of it, and some lie between.", "The hybrid's gaps of these glasses can miss those of real films by about 2 eV either way. Silica's is 9.9 eV against a measured 8.9 (Afanas'ev and Stesmans, 2000), and MgO's barriers on GaN are 2.3 eV for holes and 0.1 for electrons, against a measured 1.2 and 2.8 (Supardan and colleagues, 2019)."], "percent_of_stacks_with_a_gap": 100.0, "channel_gap_ev": 3.137, "values": {"electron_barrier_ev": -0.139, "hole_barrier_ev": 2.181, "insulator_gap_ev": 5.18, "density_g_cm3": 4.87, "optical_permittivity": 3.148}, "standard_errors_of_sampling": {"electron_barrier_ev": 0.129, "hole_barrier_ev": 0.158, "insulator_gap_ev": 0.122, "density_g_cm3": 0.051, "optical_permittivity": 0.028}, "partly_crystallised_but_counted_with_the_rest": {"stacks": "0 of 10", "cells_of_the_glass": "0 of 6"}, "definitions": "The barrier for holes is the channel's valence edge less the insulator's, and that for electrons is the insulator's conduction edge less the channel's. By our own rule, the glass's valence edge passes over one filled level for every 20 anions, which in oxides usually puts it 0.2 to 0.7 eV under the highest, and with nitrogen can put it further. Its conduction edge passes over up to as many empty levels that are spread over fewer than ten atoms.", "run_times": ["r²SCAN and HSE06 on the channel's crystal in our DFT code (8 atoms): 8 s on 16 vCPUs (Intel Xeon).", "melt, quench and vibrations of the glass with PET-MAD, 6 runs (108 atoms): 1,372 to 1,955 s each on 4 vCPUs (AMD EPYC).", "r²SCAN relaxation of the glass in our DFT code, 6 runs (108 atoms): 368 to 705 s each on 16 vCPUs (Intel Xeon).", "levels of the glass in our DFT code, once with HSE06 and twice with dielectric-dependent PBE0, 6 runs (108 atoms): 578 to 1,204 s each on 16 vCPUs (Intel Xeon).", "melt and quench of the insulator on the channel with PET-MAD, 10 runs (279 atoms): 1,288 to 1,830 s each on 16 vCPUs (AMD EPYC).", "r²SCAN relaxation of the stack in our DFT code, 10 runs (375 atoms): 251 to 563 s each on 16 vCPUs (Intel Xeon)."]}